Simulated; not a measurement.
{"formula": "Ca2PtZn", "space_group": "Amm2", "property": "orbital make-up of the electronic states", "method": {"name": "r²SCAN, with Löwdin's projections of the states", "program": "our DFT code", "known_error": "In our tests on 61 crystals, our DFT code and VASP agreed within 0.05 eV on a centre and 1 point on a share nine times in ten, but another choice of orbitals often changes a share by 10 to 60% of itself, and typically moves a centre by 0.1 eV, or by 0.3 for an early metal's d and 0.7 for a metal's p."}, "notes": ["Our DFT code projects the states on free atoms' orbitals, made orthogonal by Löwdin's method, and our own script averages over energy, so counts and shares are approximate.", "A shell's centre is the mean energy of the middle 80% of its filled states, over all its element's atoms, and its marks are the means around their 10% and 90% points. Its count includes its share of the bonds, so a formally empty shell has one too.", "In our tests against measurement (in arXiv:1505.05245 and arXiv:2007.11150), r²SCAN put the d states of Zn and Cd 1.6 to 3.2 eV too high.", "Energies are from the Fermi level, and states are counted down to −12 eV, or −17 for Zn 3d. A shell may have gaps between its marks, so its centre is a mean and needn't be a level. Weight in a distant band can pull a mark far out, and the centre too.", "Densities of states are of both spins, and are converged to about 5%, except beside narrow peaks and in dips. Those at the Fermi level are averaged over about 0.1 eV, so beside a steep edge they take in its tail.", "The empty d shell of Ca is projected on for the shares, and not for the counts.", "The d shell of Ca is wide enough to take in part of the neighbours' states, so its weight at the Fermi level can be too high.", "These states are calculated without spin–orbit coupling, which would split Pt 5d."], "caution": "Some of these results are doubtful; see the notes after them.", "values": {"filled_shells": {"Pt 5d": {"electrons_per_atom": 9.5, "centre_eV": -3.08, "lower_mark_eV": -3.8, "upper_mark_eV": -2.3}, "Zn 3d": {"electrons_per_atom": 10.0, "centre_eV": -7.53, "lower_mark_eV": -7.6, "upper_mark_eV": -7.5}}, "states_at_the_fermi_level_per_eV_per_atom": 0.51, "mean_states_per_eV_per_atom_in_ranges_from_the_fermi_level": {"−1.5 to 0 eV": 0.32, "−0.3 to 0 eV": 0.44, "0 to 0.3 eV": 0.64, "0 to 1.5 eV": 0.72}, "shares_at_the_fermi_level_percent": {"Ca 3d": 43, "Pt 5d": 6, "the rest": 50}, "states_at_the_fermi_level_per_eV_per_atom_of_its_element": {"Ca 3d": 0.44, "Pt 5d": 0.13, "Zn 3d": 0.007}}, "structure": {"cell": {"a": 4.304, "b": 4.212, "c": 10.744}, "sites": [["Ca", "2a", 0, 0, 0], ["Ca", "2b", 0.5, 0, 0.2853], ["Pt", "2a", 0, 0, 0.7071], ["Zn", "2b", 0.5, 0, 0.5827]], "relaxed_in": "r²SCAN", "starting_structure": "a calculated one from the Alexandria database"}, "ground_state": {"method": "r²SCAN", "program": "our DFT code", "energy_above_hull_meV_per_atom": 13, "magnetic_order": "none"}, "notes_on_the_results": {"notes": ["Within 1.5 eV of the Fermi level the density of states, per eV and atom and averaged over about 0.1 eV, is highest (0.86) at +1.45 eV. Within 1.5 eV of the Fermi level it is lowest (0.13) at −1.45 eV.", "The rest of the states lies in shells that aren't named, such as most elements' outer s, or in no orbital, as between the atoms. At the Fermi level it is so large that the named shells are a poor description. Most metals' empty p shells aren't projected on, so their neighbours' counts and shares take in part of that weight.", "The remaining notes are on the crystal's structure and ground state.", "The crystal lies 13 meV per atom above another structure of this formula, one from OQMD in space group P2_1/m."]}, "run_times": {"this_property": ["Our DFT code, r²SCAN single point with density of states, 2 runs (4 atoms, 648 k-points, 4,335-point k-mesh for the density of states): 13 to 19 s each on 16 vCPUs (AMD EPYC).", "Of these, the runs added for the analysis of the shells (methods run: r²SCAN) used 3.5 vCPU-minutes.", "Of these, the runs added for the analysis of the Fermi level (methods run: r²SCAN) used 5.1 vCPU-minutes.", "A calculation may also rest on runs that weren't added for it."]}}